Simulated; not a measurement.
{"formula": "BaSr3S4", "space_group": "Cmmm", "property": "refractive index and optical absorption", "method": {"name": "r²SCAN+rVV10 by independent particles, moved to HSE06's gap, without excitons, local fields, phonons or spin–orbit coupling", "program": "dft", "known_error": "In our tests on 54 crystals with direct gaps over 1.2 eV, it missed the refractive index measured below the gap by 3% on average, while Abbe numbers were about a quarter too high, and absorption near the edge was often only half the measured."}, "notes": ["The onsets share the error of HSE06's gap. In our tests on 150 semiconductors to which it gave 1 to 4 eV, HSE06 missed the measured gap by 0.3 eV on average, and was up to about 1 eV too narrow in ionic ones.", "The remaining notes are on the crystal's structure and ground state.", "The gap in r²SCAN+rVV10 is typically 20 to 30% too narrow, by our tests."], "structure": {"cell": {"a": 8.655, "b": 12.23, "c": 4.321}, "sites": [["Ba", "2a", 0, 0, 0], ["Sr", "2b", 0.5, 0, 0], ["Sr", "4f", 0.25, 0.25, 0.5], ["S", "4h", 0.2598, 0, 0.5], ["S", "4i", 0, 0.2547, 0]], "relaxed_in": "r²SCAN+rVV10", "starting_structure": "a calculated one from the Alexandria database"}, "values": {"refractive_index_at_long_wavelengths": 2.09, "electronic_permittivity": 4.35, "refractive_index_at_589_nm": 2.17, "birefringence_at_long_wavelengths": 0.002, "birefringence_at_589_nm": 0.002, "abbe_number": 17, "onset_of_direct_absorption_at_1_per_μm_eV": 3.62, "onset_above_band_gap_eV": 0.33, "onset_of_direct_absorption_at_10_per_μm_eV": 3.88, "direct_absorption_at_589_nm_per_μm": 0, "efficiency_of_an_ideal_solar_cell_0.5_μm_thick_by_direct_absorption_percent": 0.9}, "ground_state": {"method": "r²SCAN+rVV10", "program": "dft", "energy_above_hull_meV_per_atom": 16, "magnetic_order": "none"}, "notes_on_the_results": {"notes": ["Every transition is moved up by 0.60 eV, which makes the least direct gap 3.30 eV, as in HSE06. That is also its band gap, to within 0.02 eV.", "The transition across r²SCAN+rVV10's least direct gap, at Γ, is weak: its Kane energy 2|p|²/m is 0.16 eV, as a mean over polarisations (0.32 along a, 0.00 along b and 0.17 along c). That is summed over the 3 transitions within about 0.03 eV of the lowest. The first transition at that point whose mean Kane energy is 1 eV or more lies 0.42 eV higher.", "Direct absorption that is under 1 per μm, but can still matter in a thick piece, begins at the least direct gap of 3.30 eV.", "The polarisations' onsets lie close together: their spread, from where one reaches 1 per μm to where all do, is 0.05 eV.", "Up to 10 eV, the mean ε₂, smoothed, has a peak of 6.8 at 7.9 eV."]}, "run_times": {"this_property": ["HSE06 single point with band energies (8 atoms, 54 k-points, bands at 3 k-points): 18 s on 16 vCPUs (AMD EPYC).", "r²SCAN+rVV10 single point with independent-particle optics, 2 runs (8 atoms, 80 k-points): 16 s (1 k-point for the optics, 38 empty bands) and 2.6 min (61 empty bands) on 4 vCPUs (AMD EPYC).", "Together these used 16 vCPU-minutes."]}}